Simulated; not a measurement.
{"formula": "Na3PmCl6", "space_group": "R3", "property": "effective masses", "method": {"name": "r²SCAN+rVV10 without spin–orbit coupling or phonons, as the bare bands' conductivity masses, averaged over each edge's carriers at 300 K", "program": "Our DFT code and BoltzTraP2 26.3.1"}, "notes": ["A carrier's mass is the harmonic mean over directions.", "The distance to the next band is the least at one k-point, among the states within 0.1 eV of the edge.", "Real 4f levels, which are left out, can lie within the gap, and then take the place of a band edge.", "Coordinates of k are in the reciprocal axes of the conventional cell.", "The remaining notes are on the crystal's structure and ground state.", "Pm is calculated as trivalent, with its 4f electrons held in the core, so their moment and levels are left out. Its PAW file is pslibrary's, regenerated with an added f projector that was set by agreement with VASP.", "The gap in r²SCAN+rVV10 is usually too narrow, but the 4f levels that are left out, above all Pr's and Tb's, can really lie inside a wide gap, and make the real one narrower still."], "caution": "Some of these results are doubtful; see the notes after them.", "values": {"electron_mass_mₑ": 4.5, "electron_masses_by_direction_mₑ": {"in the ab plane": 3.5, "along c": 11}, "electron_density_of_states_mass_mₑ": 10, "effective_density_of_conduction_states_at_300_K_per_cm3": 7.9e+20, "conduction_bottom_at": "zone-boundary point k = (0, 0.5, 1)", "distance_to_the_next_conduction_band_eV": 0.02, "hole_mass_mₑ": 8.8, "hole_masses_by_direction_mₑ": {"in the ab plane": 10, "along c": 6.9}, "hole_density_of_states_mass_mₑ": 10, "effective_density_of_valence_states_at_300_K_per_cm3": 7.9e+20, "valence_top_at": "Γ", "distance_to_the_next_valence_band_eV": 0.0}, "structure": {"cell": {"a": 6.952, "c": 18.71}, "sites": [["Na", "3a", 0, 0, 0], ["Na", "3a", 0, 0, 0.2002], ["Na", "3a", 0, 0, 0.4963], ["Pm", "3a", 0, 0, 0.6947], ["Cl", "9b", 0.0305, 0.3526, 0.7662], ["Cl", "9b", 0.0309, 0.6655, 0.2671]], "relaxed_in": "r²SCAN+rVV10", "starting_structure": "a calculated one from the Alexandria database"}, "ground_state": {"method": "r²SCAN+rVV10", "program": "our DFT code", "energy_above_hull_meV_per_atom": 39, "magnetic_order_without_4f_moments": "none"}, "notes_on_the_results": {"on_the_method": {"known_error": "We have no test on bands as narrow as its electrons' and holes', whose masses depend strongly on the functional, and whose real carriers often hop as small polarons."}}, "run_times": {"this_property": ["Our DFT code, r²SCAN+rVV10 single point with band energies, 2 runs (10 atoms, 50 k-points): 9 s (bands at 12 k-points) and 18 s (bands at 40 k-points) on 4 vCPUs (Intel Xeon).", "Our DFT code, r²SCAN+rVV10 single point with band energies, 4 runs (10 atoms, 50 k-points): from 12 s to 25 s (both of those: bands at 320 k-points) on 16 vCPUs, summing to 75 s.", "BoltzTraP2, band interpolation and Boltzmann transport (10 atoms, 10 bands, 444 irreducible k-points): 27 s on 4 vCPUs (AMD EPYC).", "Together these used 24 vCPU-minutes."]}}